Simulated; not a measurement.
{"formula": "Ta4In", "space_group": "C2/m", "property": "plasma frequency and Fermi velocity", "method": {"name": "r²SCAN", "program": "The DFT code and BoltzTraP2 26.3.1", "known_error": "In our tests on 28 metals, its plasma frequencies missed the measured ones by 13% in the median and were mostly too high, most of all in the magnets Fe and FeSn, at 1.7 and 2.6 times the measured."}, "notes": ["BoltzTraP2 interpolated the bands from 622 irreducible k-points. The sums over the Fermi surface are at 300 K, without spin–orbit coupling. The plasma frequency is Drude's, unscreened. All electrons are taken to have one mean free path λ, which isn't calculated. Correlations that make electrons heavier are left out."], "values": {"plasma_frequency_eV": 2.97, "rms_fermi_velocity_1e5_m_per_s": 2.7, "resistivity_times_mean_free_path_1e-16_ohm_m2": 16.3, "lowest_plasma_frequency_eV": 2.81, "highest_plasma_frequency_eV": 3.17, "resistivity_times_mean_free_path_along_best_axis_1e-16_ohm_m2": 14.8, "resistivity_times_mean_free_path_along_worst_axis_1e-16_ohm_m2": 18.1}, "structure": {"cell": {"a": 13.672, "b": 4.763, "c": 2.888, "beta": 96.9}, "sites": [["Ta", "4i", 0.2074, 0, 0.8056], ["Ta", "4i", 0.3965, 0, 0.5795], ["In", "2a", 0, 0, 0]], "relaxed_in": "r²SCAN", "starting_structure": "a calculated one from the Alexandria database"}, "ground_state": {"method": "r²SCAN", "program": "dft", "energy_above_hull_meV_per_atom": 53, "magnetic_order": "none"}, "notes_on_the_results": {"notes": ["The plasma frequency is 3.17 eV at 22° from the normal to the ab plane, 2.93 at 11° from [10−1] and 2.81 along b, with a root mean square of 2.97. On their own k-mesh, these sums have 0.87 states per eV and atom at the Fermi level.", "The resistivity times λ is 14.8 × 10⁻¹⁶ Ω m² at 7° from the normal to the ab plane, 16.3 along b and 18.1 at 7° from a, with a harmonic mean of 16.3."]}, "run_times": {"this_property": ["r²SCAN single point with band energies, 2 runs (5 atoms, 528 k-points): 14 s (bands at 320 k-points) and 21 s (bands at 241 k-points) on 4 vCPUs.", "r²SCAN single point with band energies (5 atoms, 528 k-points, bands at 622 k-points): 12 s on 16 vCPUs (Intel Xeon).", "BoltzTraP2, band interpolation and Boltzmann transport, 2 runs (5 atoms): 5 s (4 bands, 241 irreducible k-points) and 6 s (5 bands, 622 irreducible k-points) on 4 vCPUs (AMD EPYC).", "Together these used 6.3 vCPU-minutes."]}}